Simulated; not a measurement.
{"series": "Ions by the loss of Cl from TaCl2X2, in the gas", "what_changes": "the ligand X", "about": "These values are gathered from the members' own records, and the series may have further members that aren't given here. A pair of members is compared in the methods that have both. The methods disagree on it if two put it in opposite orders, each by more than any stated margin, and it's otherwise too close to tell if one is within that margin. Signs are counted likewise. A percentage is null where the mean size is within the margin. Agreement between methods doesn't show that they're right.", "quantities": [{"quantity": "the threshold at 0 K of dissociative attachment, with the electron on what is lost, in eV", "methods_and_checks": ["A threshold is the least energy that an electron has to bring for the parts at rest, with no barrier or resonance calculated, and a negative one means that the step gives out energy. Single points in PySCF, in a triple-zeta basis with diffuse functions (quadruple zeta for CCSD(T)), on ωB97X-D3(BJ) structures, with a shared spin–orbit shift and, unless the value is vertical, zero-point energy. A member may never have been made. Each ion has the lowest form that any start reached. Other isomers weren't searched for, and may lie lower. Thresholds of attachment aren't checked against measurements."], "members": [{"member": "e⁻ + TaH2Cl2 → TaH2Cl + Cl⁻ (X = H)", "ωB97M-V": 1.45, "PBE0-D3(BJ)": 1.47, "r²SCAN-D4": 1.51, "B2GP-PLYP-D3(BJ)": 1.58, "CCSD(T)": 1.49}, {"member": "e⁻ + TaF2Cl2 → TaF2Cl + Cl⁻ (X = F)", "ωB97M-V": 0.59, "PBE0-D3(BJ)": 0.8, "r²SCAN-D4": 0.85, "B2GP-PLYP-D3(BJ)": 0.72, "CCSD(T)": 0.57}, {"member": "e⁻ + TaCl2Br2 → TaClBr2 + Cl⁻ (X = Br)", "note": "The methods disagree on the spin of TaClBr2: the singlet is lower in ωB97M-V, by up to 0.02 eV. The relaxed TaClBr2 is taken as the triplet in every method.", "ωB97M-V": 0.86, "PBE0-D3(BJ)": 0.94, "r²SCAN-D4": 0.98, "B2GP-PLYP-D3(BJ)": 1.04, "CCSD(T)": 0.89}], "agreement": {"margin": 0.05, "all methods": {"on_each_member's_sign": {"agree": 3, "disagree": 0}, "on_each_pair's_order": {"agree": 3, "disagree": 0}}, "PBE0-D3(BJ) against ωB97M-V": {"on_each_member's_sign": {"agree": 3, "disagree": 0}, "on_each_pair's_order": {"agree": 3, "disagree": 0}, "mean_difference": 0.103, "mean_absolute_difference_as_percent_of_the_mean_size": 10.7, "mean_absolute_difference_in_changes_between_members_as_percent_of_their_mean_size": 22.1}, "r²SCAN-D4 against ωB97M-V": {"on_each_member's_sign": {"agree": 3, "disagree": 0}, "on_each_pair's_order": {"agree": 3, "disagree": 0}, "mean_difference": 0.147, "mean_absolute_difference_as_percent_of_the_mean_size": 15.2, "mean_absolute_difference_in_changes_between_members_as_percent_of_their_mean_size": 23.3}, "B2GP-PLYP-D3(BJ) against ωB97M-V": {"on_each_member's_sign": {"agree": 3, "disagree": 0}, "on_each_pair's_order": {"agree": 3, "disagree": 0}, "mean_difference": 0.147, "mean_absolute_difference_as_percent_of_the_mean_size": 15.2, "mean_absolute_difference_in_changes_between_members_as_percent_of_their_mean_size": 5.8}, "CCSD(T) against ωB97M-V": {"on_each_member's_sign": {"agree": 3, "disagree": 0}, "on_each_pair's_order": {"agree": 3, "disagree": 0}, "mean_difference": 0.0167, "mean_absolute_difference_as_percent_of_the_mean_size": 3.1, "mean_absolute_difference_in_changes_between_members_as_percent_of_their_mean_size": 7.0}}}, {"quantity": "the threshold at 0 K of dissociative ionisation, in eV", "methods_and_checks": ["A threshold is the least energy that an electron has to bring for the parts at rest, with no barrier or resonance calculated, and a negative one means that the step gives out energy. Single points in PySCF, in a triple-zeta basis with diffuse functions (quadruple zeta for CCSD(T)), on ωB97X-D3(BJ) structures, with a shared spin–orbit shift and, unless the value is vertical, zero-point energy. A member may never have been made. Each ion has the lowest form that any start reached. Other isomers weren't searched for, and may lie lower. The check that follows covers only the members that are marked as within it. On 16 measured thresholds of dissociative ionisation (of halomethanes, three hydrides and three carbonyls), ωB97M-V is off by a mean of 0.25 eV (2.1%), which passes the limit of 3% that was set beforehand, as do its trends."], "members": [{"member": "e⁻ + TaH2Cl2 → TaH2Cl⁺ + Cl + 2 e⁻ (X = H)", "ωB97M-V": 12.79, "PBE0-D3(BJ)": 12.75, "r²SCAN-D4": 12.82, "B2GP-PLYP-D3(BJ)": 12.78, "CCSD(T)": 12.78}, {"member": "e⁻ + TaCl2Br2 → TaClBr2⁺ + Cl + 2 e⁻ (X = Br)", "ωB97M-V": 11.85, "PBE0-D3(BJ)": 11.78, "r²SCAN-D4": 11.77, "B2GP-PLYP-D3(BJ)": 11.74, "CCSD(T)": 11.71}], "agreement": {"margin": 0.05, "all methods": {"on_each_member's_sign": {"agree": 2, "disagree": 0}, "on_each_pair's_order": {"agree": 1, "disagree": 0}}, "PBE0-D3(BJ) against ωB97M-V": {"on_each_member's_sign": {"agree": 2, "disagree": 0}, "on_each_pair's_order": {"agree": 1, "disagree": 0}, "mean_difference": -0.055, "mean_absolute_difference_as_percent_of_the_mean_size": 0.4, "mean_absolute_difference_in_changes_between_members_as_percent_of_their_mean_size": 3.2}, "r²SCAN-D4 against ωB97M-V": {"on_each_member's_sign": {"agree": 2, "disagree": 0}, "on_each_pair's_order": {"agree": 1, "disagree": 0}, "mean_difference": -0.025, "mean_absolute_difference_as_percent_of_the_mean_size": 0.4, "mean_absolute_difference_in_changes_between_members_as_percent_of_their_mean_size": 11.7}, "B2GP-PLYP-D3(BJ) against ωB97M-V": {"on_each_member's_sign": {"agree": 2, "disagree": 0}, "on_each_pair's_order": {"agree": 1, "disagree": 0}, "mean_difference": -0.06, "mean_absolute_difference_as_percent_of_the_mean_size": 0.5, "mean_absolute_difference_in_changes_between_members_as_percent_of_their_mean_size": 10.6}, "CCSD(T) against ωB97M-V": {"on_each_member's_sign": {"agree": 2, "disagree": 0}, "on_each_pair's_order": {"agree": 1, "disagree": 0}, "mean_difference": -0.075, "mean_absolute_difference_as_percent_of_the_mean_size": 0.6, "mean_absolute_difference_in_changes_between_members_as_percent_of_their_mean_size": 13.8}}}, {"quantity": "the threshold at 0 K of dissociative attachment, with the electron on what remains, in eV", "methods_and_checks": ["A threshold is the least energy that an electron has to bring for the parts at rest, with no barrier or resonance calculated, and a negative one means that the step gives out energy. Single points in PySCF, in a triple-zeta basis with diffuse functions (quadruple zeta for CCSD(T)), on ωB97X-D3(BJ) structures, with a shared spin–orbit shift and, unless the value is vertical, zero-point energy. A member may never have been made. Each ion has the lowest form that any start reached. Other isomers weren't searched for, and may lie lower. Thresholds of attachment aren't checked against measurements."], "members": [{"member": "e⁻ + TaH2Cl2 → TaH2Cl⁻ + Cl (X = H)", "note": "The doublet of TaH2Cl⁻ lies too close to its quartet to be sure of its spin.", "ωB97M-V": 4.0, "PBE0-D3(BJ)": 3.89, "r²SCAN-D4": 3.99, "B2GP-PLYP-D3(BJ)": 4.13, "CCSD(T)": 3.97}, {"member": "e⁻ + TaCl2Br2 → TaClBr2⁻ + Cl (X = Br)", "ωB97M-V": 2.84, "PBE0-D3(BJ)": 2.86, "r²SCAN-D4": 3.01, "B2GP-PLYP-D3(BJ)": 3.04, "CCSD(T)": 2.8}], "agreement": {"margin": 0.05, "all methods": {"on_each_member's_sign": {"agree": 2, "disagree": 0}, "on_each_pair's_order": {"agree": 1, "disagree": 0}}, "PBE0-D3(BJ) against ωB97M-V": {"on_each_member's_sign": {"agree": 2, "disagree": 0}, "on_each_pair's_order": {"agree": 1, "disagree": 0}, "mean_difference": -0.045, "mean_absolute_difference_as_percent_of_the_mean_size": 1.9, "mean_absolute_difference_in_changes_between_members_as_percent_of_their_mean_size": 11.2}, "r²SCAN-D4 against ωB97M-V": {"on_each_member's_sign": {"agree": 2, "disagree": 0}, "on_each_pair's_order": {"agree": 1, "disagree": 0}, "mean_difference": 0.08, "mean_absolute_difference_as_percent_of_the_mean_size": 2.6, "mean_absolute_difference_in_changes_between_members_as_percent_of_their_mean_size": 15.5}, "B2GP-PLYP-D3(BJ) against ωB97M-V": {"on_each_member's_sign": {"agree": 2, "disagree": 0}, "on_each_pair's_order": {"agree": 1, "disagree": 0}, "mean_difference": 0.165, "mean_absolute_difference_as_percent_of_the_mean_size": 4.8, "mean_absolute_difference_in_changes_between_members_as_percent_of_their_mean_size": 6.0}, "CCSD(T) against ωB97M-V": {"on_each_member's_sign": {"agree": 2, "disagree": 0}, "on_each_pair's_order": {"agree": 1, "disagree": 0}, "mean_difference": -0.035, "mean_absolute_difference_as_percent_of_the_mean_size": 1.0, "mean_absolute_difference_in_changes_between_members_as_percent_of_their_mean_size": 0.9}}}]}